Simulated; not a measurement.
{"formula": "Sc2NiIrGa4", "space_group": "Amm2", "property": "electric field gradients and quadrupole couplings", "method": {"name": "r²SCAN", "program": "our DFT code", "known_error": "These runs use's own PAW data, which differ from the ground state's."}, "notes": ["The gradients are for atoms at rest. Vzz is the tensor's principal value of largest size. A coupling is the size of eQVzz/h, for the isotope's tabulated quadrupole moment Q (Stone, IAEA, INDC(NDS)-0833, 2021). A site's number counts its element's sites in the structure's order.", "Spin–orbit coupling is left out, which can move the gradients at and beside Ir. In our tests it moved some heavy elements' by next to nothing, and Bi's in Bi₂Se₃ by over half."], "caution": "Some of these results are doubtful; see the notes after them.", "values": {"sites": {"Sc1": {"Vzz_1e21_V_per_m2": 2.25, "asymmetry": 0.91, "isotope": "45Sc", "quadrupole_coupling_size_MHz": 12.0, "highest_NQR_line_MHz": 2.33}, "Sc2": {"Vzz_1e21_V_per_m2": -4.68, "asymmetry": 0.68, "isotope": "45Sc", "quadrupole_coupling_size_MHz": 24.9, "highest_NQR_line_MHz": 5.07}, "Ni": {"Vzz_1e21_V_per_m2": 2.58, "asymmetry": 0.24, "isotope": "61Ni", "quadrupole_coupling_size_MHz": 10.1, "highest_NQR_line_MHz": 5.09}, "Ir": {"Vzz_1e21_V_per_m2": 9.22, "asymmetry": 0.19, "Vzz_axis": "along a", "isotope": "191Ir", "quadrupole_coupling_size_MHz": 182, "highest_NQR_line_MHz": 91.6}, "Ga1": {"Vzz_1e21_V_per_m2": 4.92, "asymmetry": 0.58, "isotope": "69Ga", "quadrupole_coupling_size_MHz": 20.4, "highest_NQR_line_MHz": 10.7}, "Ga2": {"Vzz_1e21_V_per_m2": 6.03, "asymmetry": 0.34, "isotope": "69Ga", "quadrupole_coupling_size_MHz": 24.9, "highest_NQR_line_MHz": 12.7}}}, "structure": {"cell": {"a": 6.573, "b": 4.076, "c": 9.594}, "sites": [["Sc", "2a", 0, 0, 0], ["Sc", "2b", 0.5, 0, 0.1559], ["Ni", "2a", 0, 0, 0.2818], ["Ir", "2b", 0.5, 0, 0.8689], ["Ga", "4c", 0.1912, 0, 0.7114], ["Ga", "4c", 0.2907, 0, 0.4398]], "relaxed_in": "r²SCAN", "starting_structure": "a calculated one from the Open Quantum Materials Database"}, "ground_state": {"method": "r²SCAN", "program": "our DFT code", "energy_above_hull_meV_per_atom": 16, "magnetic_order": "none"}, "notes_on_the_results": {"notes": ["By Löwdin's projections in our DFT code, Ir's d orbitals hold 8.12 electrons, and dxy + dx²−y² − (dxz + dyz)/2 − dz² is +0.08, with z along the axis of Vzz. These counts move charge from anions to cations, so they compare only between sites with like neighbours, and to about 0.03 electron. A positive imbalance makes Vzz more positive, but uneven p orbitals, which aren't counted, often outweigh it.", "The gradient at Ir is less sure than the known error says.", "The gradient at Ni is less sure than the known error says. In our repeats of gradients over 0.3 × 10²¹ V/m² that passed our other checks, our DFT code's and VASP's sizes differed by over a quarter at 17 of 48 sites of Ni, against 4% of the sites of most other elements.", "At Sc1, Sc2, Ni, Ga1 and Ga2, a coarser mesh of k-points may change the gradient by up to a quarter, or by 0.04 × 10²¹ V/m² where it is small.", "Where the asymmetry is near 1, Vzz's sign and axis say little."]}, "run_times": {"this_property": ["Our DFT code, r²SCAN single point with electric field gradients (8 atoms, 3,240 k-points): 2.8 min on 4 vCPUs (Intel Xeon).", "Our DFT code, r²SCAN single point with electric field gradients on a coarser k-mesh as a check (8 atoms, 1,536 k-points): 72 s on 4 vCPUs (Intel Xeon).", "Our DFT code, r²SCAN single point (8 atoms, 800 k-points): 56 s on 4 vCPUs (AMD EPYC).", "Together these used 20 vCPU-minutes."]}}